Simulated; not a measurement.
{"formula": "AgF", "space_group": "Pmmn", "property": "relaxed structure and formation energy", "method": {"name": "r²SCAN", "program": "dft", "known_error": "On oxides and halides in our tests, it missed measured formation enthalpies by 0.07 eV per atom and volumes by 1% on average. Its competing phases and elements may have used any of our builds. Put on one zero, their energies agreed within 0.13 meV per atom in nine of ten, but about one magnetic run in fifty ended in another state."}, "notes": ["The hull is built from a list of measured and predicted phases of these elements, in the same method. Most of those were relaxed by a learned potential and then loosely by DFT, which in a few left the potential's cell as it was.", "In our tests the cohesive energies of 22 transition metals missed by 0.4 eV per atom on average, and a compound carries its elements' errors in proportion.", "The states at the Fermi level are averaged over about 0.1 eV.", "A label such as Ag1 counts that element's sites, in the structure's order.", "The formation energy is relative to fcc Ag and F₂ molecules.", "r²SCAN puts Cu's and Ag's filled d levels too high, so such a compound's gap is typically 1 to 2 eV too narrow, and can close."], "values": {"formation_energy_eV_per_atom": -1.145, "energy_above_hull_meV_per_atom": 14, "cohesive_energy_eV_per_atom": 3.02, "band_gap_eV": 0.0, "states_at_fermi_level_per_eV_per_atom": 0.07, "unenhanced_sommerfeld_coefficient_mJ_per_K2_per_mol_of_atoms": 0.16, "density_g_per_cm3": 7.37, "volume_Å3_per_atom": 14.3, "magnetic_order": "none", "dimensions_of_bonding": 3, "is_polar": false, "nearest_neighbours_Å": {"Ag–F": 2.4}, "neighbours": {"Ag1": "6 F (2 at 2.40, 2 at 2.48 and 2 at 2.60 Å) and 6 Ag (4 at 3.03 and 2 at 3.19 Å) [AgF₆ octahedron, angles 77 to 103°]", "Ag2": "6 F (4 at 2.44, 1 at 2.46 and 1 at 2.49 Å) and 4 Ag (2 at 3.03 and 2 at 3.19 Å) [AgF₆ octahedron, angles 79 to 108°]", "F1": "6 Ag (2 at 2.40, 2 at 2.48 and 2 at 2.49 Å)", "F2": "6 Ag (4 at 2.44, 1 at 2.46 and 1 at 2.60 Å)"}, "lowest_mixture_of_other_formulas": [{"formula": "Ag5F4", "space_group": "C2/m", "share_of_atoms": 0.562, "formation_energy_eV_per_atom": -1.064, "structure_is_from": "our own calculations"}, {"formula": "Ag3F4", "space_group": "I-42d", "share_of_atoms": 0.438, "formation_energy_eV_per_atom": -1.241, "structure_is_by_analogy": true}], "energy_above_that_mixture_meV_per_atom": -4}, "measured": ["Measured on AgF (Fm-3m): band gap 2.8 eV.", "Measured on AgF (Fm-3m): band gap 2.8 eV (4.8 K).", "Measured on AgF (NaCl type, Fm-3m): cohesive energy 135.5 kcal/mol.", "Measured on AgF (Fm-3m): cohesive energy 571 kJ/mol (heats of formation).", "Measured on AgF (rock salt (B1), Fm-3m): density 7.076 g/cm³.", "Measured on AgF (Fm-3m): density 7.076 g/cm³ (293 K).", "Measured on AgF (NaCl type, Fm-3m): formation enthalpy -48.5 kcal/mol (298 K).", "Measured on AgF (rock salt (B1), Fm-3m): formation enthalpy -204.6 kJ/mol (298.15 K).", "Measured on AgF (Fm-3m): formation enthalpy -1.06 eV per atom (at 298 K, from a thermochemical table).", "Measured on AgF (Fm-3m): volume 14.89 Å³/atom (diffraction)."], "structure": {"origin_choice": 2, "cell": {"a": 3.189, "b": 14.576, "c": 3.692}, "sites": [["Ag", "2a", 0.25, 0.25, 0.0314], ["Ag", "4e", 0.25, 0.589, 0.2608], ["F", "2b", 0.25, 0.75, 0.4839], ["F", "4e", 0.25, 0.0799, 0.2394]], "relaxed_in": "r²SCAN", "before_relaxation": {"source": "a calculated one from the Alexandria database", "space_group": "Pmmn", "origin_choice": 2, "cell": {"a": 3.269, "b": 15.11, "c": 3.714}, "sites": [["Ag", "2a", 0.25, 0.25, 0.0499], ["Ag", "4e", 0.25, 0.589, 0.2527], ["F", "2b", 0.25, 0.75, 0.4627], ["F", "4e", 0.25, 0.0793, 0.2469]]}}, "notes_on_the_results": {"notes": ["DFT reaches this structure both by itself and after a learned potential has taken the relaxation's first steps. No distortion of lower symmetry was looked for, except any that an order of spins or orbitals brings, so the crystal may be unstable against one.", "Through its 6 F, each Ag shares edges with 12 Ag, and corners with 6 Ag (Ag–F–Ag 141 to 178°).", "The crystal lies 14 meV per atom above another structure of this formula, one from our own calculations in space group P6_3/mmc. That structure has a formation energy of −1.159 eV per atom and 14.1 Å³ per atom, and is listed with 4 atoms in its primitive cell. On its own mesh of k-points, that structure's gap is 0.2 eV in r²SCAN (a full calculation, which looks between those k-points, may find it up to 1 eV narrower, or closed).", "Another structure of this formula, a measured one (COD 9008598) in space group Fm-3m, lies 6 meV per atom above the crystal.", "No lower state came from starting with parallel or opposed spins.", "It has no gap, as the valence and conduction bands overlap, by at least 0.21 eV."]}, "run_times": {"relaxation_and_ground_state": ["The learned potential PET-MAD, first guess at the structure, which DFT may not use (12 atoms): 16 s on 4 vCPUs (AMD EPYC).", "r²SCAN single point, 10 runs: from 9 s (12 atoms, 96 k-points, light settings) to 25 s (12 atoms, 96 k-points, spin-polarised, light settings) on 4 vCPUs, summing to 2.7 min.", "r²SCAN single point, 3 runs: from 6 s (12 atoms, 546 k-points) to 9 s (24 atoms, 50 k-points, spin-polarised, light settings) on 16 vCPUs (AMD EPYC), summing to 23 s.", "r²SCAN relaxation (12 atoms, 216 k-points, 9 steps): 23 s on 16 vCPUs (AMD EPYC).", "r²SCAN relaxation (12 atoms, 84 k-points, 6 steps): 18 s on 4 vCPUs (Intel Xeon).", "r²SCAN single point with band energies, 2 runs (12 atoms, 252 k-points): 10 s (bands at 254 k-points) and 20 s (bands at 750 k-points) on 16 vCPUs (AMD EPYC).", "r²SCAN single point with band energies (12 atoms, 252 k-points, bands at 16 k-points): 19 s on 4 vCPUs (Intel Xeon).", "Together these used 35 vCPU-minutes."]}}